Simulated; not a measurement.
{"formula": "CaF2", "space_group": "Fm-3m", "property": "a dopant's or impurity's charge states, levels and formation energy", "of": {"defect": "Y on Ca's site"}, "series": ["Guests on Ca's site in CaF2 (Fm-3m)", "Y on Ca's site in different crystals"], "results": {"r²SCAN": {"method": {"name": "r²SCAN supercell at one k-point, searched from several starting structures in PBEsol, with more supplied afterwards, corrected for its size, and set against HSE06's band edges, with the energies of the states that are stable or nearly so from a larger supercell of 117 atoms", "program": "VASP 6.6.1 for the supercells and the alignment of the band edges, and our DFT code for the host's permittivities, gap in HSE06 and competing phases, with our own scripts for the search, the relaxations and the size correction", "known_error": "As it's run here, 16 levels of single donors were 0.12 eV from measured ones on average, or 39% of their mean depth. It gave no value for 4 more, which may be the harder ones. The tests of the method as it's run here weren't blind: the calculation, and our rules for which values count, were refined after results on those cases had been seen, though nothing was fitted to them. With earlier builds and no larger supercell, a blind test missed our pass mark on 20 donors, whose depths were 0.15 eV from measured ones on average (75% of the mean depth). Formation energies were checked only for 8 interstitial 3d metals in Si, and were 0.43 eV (16%) from measured ones on average, and mostly too low.", "formation_energies": "They are VASP's, all lowered by 0.01 eV, which is our DFT code's difference from it on single points at a charge of +1, each with its own elements. That is because VASP's PAW files here are lighter."}, "values": {"host_band_gap_in_HSE06_eV": 9.44, "stable_charges": [1, 0], "further_charges_may_be_stable": true, "transition_levels": [{"charges": "+1/0", "above_valence_band_eV": null, "below_conduction_band_eV": null}], "formation_energy_with_fermi_level_at_valence_band_top_eV": {"+1": -7.35, "0": null, "-1": 10.0}, "formation_energy_with_fermi_level_in_mid_gap_eV": -2.63, "growth_for_these_energies": {"favours_the_defect": "most", "chemical_potentials_from_elements_at_0_K_eV": {"Y": 0.0, "Ca": -0.74}, "in_equilibrium_with": ["elemental Y", "solid YF₃ from the Materials Project"]}, "unpaired_electrons": {"+1": 0, "0": 1}}, "bader_charges": {"method": "Bader's partition of r²SCAN's density in our DFT code, on VASP's structures and spins, in units of e. They are usually much smaller than formal charges.", "by_the_cell's_charge": {"+1": {"guest": 2.42, "nearest_neighbours": [{"element": "F", "count": 8, "mean_charge": -0.84, "in_the_perfect_crystal": -0.85}]}}}, "second_code": {"method": "Our DFT code repeated the stable states in r²SCAN as single points on VASP's structures and spins, with its own PAW files and its own energies of the elements. It then searched each for a lower electronic state, with the spin free and the atoms held. The structures, the band edges, any change in a larger supercell and any hydrogen-like estimate are taken from the first calculation, so those aren't checked. For a localised carrier only the closed shell at its structure was repeated, since its energy is taken from that.", "formation_energy_from_the_elements_in_mid_gap": {"VASP_eV": -1.88, "dft_eV": -1.89, "difference_as_percent": -0.4}, "search_by_charge": {"+1": "It found no state more than 0.05 eV lower."}}}, "HSE06": {"method": {"name": "HSE06 supercell at one k-point, with the atoms relaxed from where r²SCAN left them after a search in PBEsol, and from the structures that were supplied afterwards, and corrected for its size, with r²SCAN's changes of energy in a larger supercell of 117 atoms", "program": "Our DFT code, after the semilocal runs in VASP 6.6.1, with our own scripts for the search, the relaxations and the size correction", "known_error": "As it's run here, 19 levels of single donors were 0.10 eV from measured ones on average, or 32% of their mean depth. It gave no value for 1 more, which may be the harder ones. The tests of the method as it's run here weren't blind: the calculation, and our rules for which values count, were refined after results on those cases had been seen, though nothing was fitted to them. With an earlier build of VASP, no larger supercell and the atoms held, a blind test missed our pass mark on 20 donors, whose depths were 0.13 eV from measured ones on average (59% of the mean depth)."}, "values": {"host_band_gap_eV": 9.44, "stable_charges": [1, -1], "further_charges_may_be_stable": true, "transition_levels": [{"charges": "+1/-1", "above_valence_band_eV": 8.79, "below_conduction_band_eV": 0.66}]}}, "DD-RSH-CAM": {"method": {"name": "DD-RSH-CAM supercell at one k-point, with the atoms relaxed from where r²SCAN left them after a search in PBEsol, and from the structures that were supplied afterwards, and corrected for its size, with r²SCAN's changes of energy in a larger supercell of 117 atoms", "program": "Our DFT code, after the semilocal runs in VASP 6.6.1, with our own scripts for the search, the relaxations and the size correction", "known_error": "As it's run here, 20 levels of single donors were 0.15 eV from measured ones on average, or 50% of their mean depth, and mostly too deep. The tests of the method as it's run here weren't blind: the calculation, and our rules for which values count, were refined after results on those cases had been seen, though nothing was fitted to them. With an earlier build of VASP, no larger supercell and the atoms held, a blind test missed our pass mark on 17 donors, whose depths were 0.19 eV from measured ones on average (79% of the mean depth)."}, "values": {"host_band_gap_eV": 13.34, "stable_charges": [1, -1], "further_charges_may_be_stable": true, "transition_levels": [{"charges": "+1/-1", "above_valence_band_eV": 11.72, "below_conduction_band_eV": 1.62}]}}}, "formation_energy_from_the_elements_in_mid_gap": {"about": "The guest comes from its element at 0 K, and any atom that it replaces returns to its own, so no compound limits their chemical potentials. The Fermi level is in the middle of HSE06's gap, and each method has its own lowest charge there. The elements have r²SCAN's structures and magnetic orders in each method, but for weak moments and moves worth under 0.05 eV, and any change that r²SCAN found in a larger supercell is added in each. Unless it's noted otherwise, the r²SCAN and rev-vdW-DF2 values are VASP's, shifted by our DFT code's difference from it on single points in r²SCAN. The HSE06 value comes from the same code and supercells as its levels, with no dispersion forces. The rev-vdW-DF2 value comes from single points in VASP on r²SCAN's structures and spins, at each charge within 0.5 eV of the lowest in r²SCAN. HSE06's and rev-vdW-DF2's formation energies haven't been checked against measurements. HSE06's value rests on elemental Y, and a hybrid is poorly suited to a metal with partly filled d bands.", "r²SCAN": {"program": "VASP, shifted towards our DFT code", "charge": 1, "energy_eV": -1.89}, "HSE06": {"program": "our DFT code", "charge": 1, "energy_eV": -2.02, "by_charge_with_fermi_level_at_valence_band_top_eV": {"+1": -6.74, "−1": 10.83}}, "rev-vdW-DF2": {"program": "VASP, shifted towards our DFT code", "charge": 1, "energy_eV": -1.62}, "agreement": {"on_the_sign": "they agree", "spread_eV": 0.4, "spread_as_percent_of_the_mean_size": 22}}, "explaining_quantities": {"about": "These are for the first supercell, and the charges that came out stable, except those whose energy is only an estimate. Each functional relaxes from the last one's structure, and stops once it's predicted to gain under 8 meV more (16 in r²SCAN, after its first step), so distances may be a few hundredths of an Å off its own minimum, or still the last one's. One k-point can split bonds that should be equal, by as much as 6% for a soft centre in a narrow gap, and so a splitting of that size doesn't show a real distortion. A guest's move off its site may be false too. Orbitals are Kohn–Sham ones at the supercell's one k-point, which misses the band edges, and count from that functional's own valence-band top with no correction for the cell's charge, so they aren't transition levels. The nearest atoms needn't all be bonded.", "host_band_edges_on_r²SCAN's_structure_with_the_mean_potentials_aligned": {"r²SCAN": {"valence_band_top_eV": 0.0, "conduction_band_bottom_eV": 8.04}, "HSE06": {"valence_band_top_eV": -1.04, "conduction_band_bottom_eV": 8.41}}, "host_static_permittivity_in_r²SCAN_principal_values": [7.2, 7.2, 7.2], "r²SCAN": {"moments_and_shares": "within VASP's atomic spheres", "nearest_atoms_of_the_replaced_atom_Å": {"F": [2.35, 2.35, 2.35, 2.35, 2.35, 2.35, 2.35, 2.35]}, "by_charge": {"+1": {"no_atom_moved_in_this_functional": true, "nearest_atoms_Å": {"F": [2.27, 2.27, 2.27, 2.27, 2.27, 2.27, 2.27, 2.27]}, "guest_off_its_site_Å": 0.0, "largest_move_of_a_host_atom_Å": 0.08, "the_cell's_moment_μB": 0, "highest_filled_orbital": {"eV": -0.11, "percent_on_the_guest": 0}, "lowest_empty_orbital": {"eV": 8.33, "percent_on_the_guest": 79}}, "0": {"is_settled": false, "nearest_atoms_Å": {"F": [2.39, 2.39, 2.39, 2.39, 2.39, 2.39, 2.39, 2.39]}, "guest_off_its_site_Å": 0.0, "largest_move_of_a_host_atom_Å": 0.05, "percent_of_the_trapped_carrier_on_the_guest": 89}}}, "HSE06": {"moments_and_shares": "Hirshfeld's and Voronoi's, in our DFT code", "nearest_atoms_of_the_replaced_atom_Å": {"F": [2.35, 2.35, 2.35, 2.35, 2.35, 2.35, 2.35, 2.35]}, "by_charge": {"+1": {"no_atom_moved_in_this_functional": true, "nearest_atoms_Å": {"F": [2.27, 2.27, 2.27, 2.27, 2.27, 2.27, 2.27, 2.27]}, "guest_off_its_site_Å": 0.0, "largest_move_of_a_host_atom_Å": 0.08, "the_cell's_moment_μB": 0, "highest_filled_orbital": {"eV": -0.12, "percent_on_the_guest": 0}, "lowest_empty_orbital": {"eV": 9.92, "percent_on_the_guest": 53}}, "-1": {"nearest_atoms_Å": {"F": [2.3, 2.31, 2.32, 2.37, 2.38, 2.39, 2.4, 2.65]}, "guest_off_its_site_Å": 0.27, "largest_move_of_a_host_atom_Å": 2.14, "the_cell's_moment_μB": 0, "highest_filled_orbital": {"eV": 7.39, "percent_on_the_guest": 25}, "lowest_empty_orbital": {"eV": 9.48, "percent_on_the_guest": 38}}}}, "DD-RSH-CAM": {"moments_and_shares": "Hirshfeld's and Voronoi's, in our DFT code", "nearest_atoms_of_the_replaced_atom_Å": {"F": [2.35, 2.35, 2.35, 2.35, 2.35, 2.35, 2.35, 2.35]}, "by_charge": {"+1": {"nearest_atoms_Å": {"F": [2.25, 2.25, 2.26, 2.25, 2.25, 2.25, 2.25, 2.26]}, "guest_off_its_site_Å": 0.0, "largest_move_of_a_host_atom_Å": 0.1, "the_cell's_moment_μB": 0, "highest_filled_orbital": {"eV": -0.12, "percent_on_the_guest": 0}, "lowest_empty_orbital": {"eV": 13.89, "percent_on_the_guest": 1}}, "-1": {"nearest_atoms_Å": {"F": [2.3, 2.3, 2.31, 2.35, 2.38, 2.38, 2.39, 2.63]}, "guest_off_its_site_Å": 0.26, "largest_move_of_a_host_atom_Å": 2.15, "the_cell's_moment_μB": 0, "highest_filled_orbital": {"eV": 9.28, "percent_on_the_guest": 25}, "lowest_empty_orbital": {"eV": 13.59, "percent_on_the_guest": 34}}}}}, "structure": {"host": {"relaxed_in": "r²SCAN", "relaxed_by": "our DFT code", "cell": {"a": 5.438}, "sites": [["Ca", "4a", 0, 0, 0], ["F", "8c", 0.25, 0.25, 0.25]], "starting_structure": "a measured one from the Crystallography Open Database"}, "defect_in_r²SCAN": {"supercell_vectors_Å": [[-2.719, 5.438, 8.157], [8.157, 5.438, 2.719], [-8.157, 5.438, -2.719]], "the_16_nearest_atoms_from_the_guest_by_charge_Å": {"+1": [["F", -1.31, -1.32, -1.31], ["F", 1.31, 1.32, -1.31], ["F", -1.31, 1.32, 1.31], ["F", 1.31, 1.32, 1.31], ["F", -1.31, -1.31, 1.31], ["F", 1.31, -1.32, -1.31], ["F", -1.31, 1.31, -1.31], ["F", 1.31, -1.32, 1.31], ["Ca", 2.74, 0.0, 2.75], ["Ca", 2.75, 0.0, -2.74], ["Ca", -2.74, 0.0, -2.75], ["Ca", -2.75, 0.0, 2.74], ["Ca", -0.01, 2.75, -2.74], ["Ca", -2.74, 2.75, 0.01], ["Ca", 0.01, 2.75, 2.74], ["Ca", 2.74, 2.75, -0.01]], "0, not settled": [["F", -1.34, -1.4, 1.39], ["F", 1.34, -1.4, -1.39], ["F", 1.34, 1.4, -1.39], ["F", -1.34, 1.4, 1.39], ["F", 1.34, 1.39, 1.4], ["F", -1.34, 1.39, -1.4], ["F", 1.34, -1.4, 1.4], ["F", -1.34, -1.4, -1.4], ["Ca", -2.72, 0.0, 2.71], ["Ca", 2.72, 0.0, -2.71], ["Ca", 2.72, 0.0, 2.72], ["Ca", -2.72, 0.0, -2.72], ["Ca", -2.72, 2.72, 0.0], ["Ca", 2.72, 2.72, 0.0], ["Ca", -2.72, -2.72, 0.0], ["Ca", 2.72, -2.72, 0.0]]}}}, "notes": {"on all the methods": ["Charges from +1 to −1 were calculated, in a supercell of 60 atoms whose images lie 10.2 Å apart. There, at one mean-value k-point, away from Γ, VASP relaxed 16 defect structures with PBEsol, and then, with r²SCAN, the best at each charge that the defect held. A relaxation stops, often at its first step in the second functional, once it is predicted to gain under 4 meV more in the first or 8 meV in the second (16 after its first step), and that gain is counted. One that runs out of steps may have up to 50 meV left. The size correction (after Kumagai and Oba) uses a static permittivity of 7.2. Of the structures in PBEsol, 4 began from random distortions, at a charge of +1. Where PBEsol left other forms near the best there, the lowest few were relaxed in r²SCAN too. Last, two in PBEsol began from the best structure of a nearby charge. That stage found no clearly lower state that is counted. After all that, one more structure was supplied, since other runs of ours suggested a lower state or a further stable charge. At −1 there was one from a separate search of ours for the same defect, in r²SCAN and HSE06, whose moves of the atoms were copied from a wider supercell. That one was relaxed in r²SCAN in the first supercell and, if it was sound there, in the larger one, which decides. That lowered r²SCAN's own state by 0.70 eV at −1. No such find was supplied at other charges, whose changes in the larger supercell stay as they were.", "Only the nearest neighbours are listed, so longer bonds may be left out.", "Every value leaves out spin–orbit coupling, which in r²SCAN hardly changes the host's gap.", "The host was relaxed with its symmetry kept. On a coarser k-mesh that both codes took, VASP's gap with the supercell's PAW files differs from our DFT code's in HSE06 by −0.006 eV (−0.1%), and in DD-RSH-CAM by −0.030 eV (−0.2%).", "DD-RSH-CAM's share of exact exchange comes from the electronic permittivity in r²SCAN, and wasn't made self-consistent. Fitted to the screening in the random-phase approximation on r²SCAN's bands, its inverse range is 1.51 Å⁻¹.", "The search can still miss a lower structure. In 91 settled defects of a random sample, twelve further random starting structures at each charge that they held lowered the least energy at some Fermi level by over 0.1 eV in 11, in r²SCAN's first supercell. The median of those falls was 0.4 eV (17% of the gap), and the largest 1.9 eV. Counting unstable charges too, 27 of 424 states fell by over 0.1 eV. This record's values include no such further random structures.", "To scale any error here, 0.1 eV is 1.1% of this crystal's gap in HSE06. The tests and other runs of ours that the methods' notes cite mostly used earlier builds of the programs."], "on r²SCAN": ["Aligned by the mean electrostatic potential, HSE06's valence-band top lies 1.04 eV below r²SCAN's, and its conduction-band bottom 0.37 eV above r²SCAN's, whose gap is 8.04 eV with the supercell's settings. Unless it is said below, a deep level stays put while those edges move, so its depth changes by that edge's shift.", "With r²SCAN, VASP also relaxed the states that are stable or nearly so in a larger supercell, of 117 atoms whose images lie 12.8 Å apart, and corrected them likewise. That changed their energies by +0.05 eV at +1, −0.01 eV at 0 with the electron trapped and +0.03 eV at −1. The results include those changes, while the structures and the relaxation that follows a capture are the first cell's. Any other charge takes the change of the nearest one that was repeated without a trapped carrier. Counting from the valence-band top, the first cell alone gave (+1/0) at 7.71 eV. Not all of that is settled.", "It isn't known whether the defect can turn negative.", "At a charge of +1, it has 8 F at 2.27 Å, where Ca had 8 F at 2.35 Å. At a charge of 0 the defect has the localised electron. 89% of its orbital is on one Y. The Y's 8 bonds to F, of 2.27 Å, lengthen by 0.11 Å.", "At a charge of −1 it or the atoms near it can rearrange, but the best such structure that was found misses being stable by 0.26 eV where it comes nearest: it has 8 F at 2.30 to 2.62 Å, where Ca had 8 F at 2.35 Å, and lies 0.3 Å off the site, and one F atom has moved 2.1 Å off its site.", "The following capture's numbers are only for information, and aren't settled, since the energy of one of its two charges isn't. At a charge of 0 the defect can capture a hole from the valence-band top, which frees 7.65 eV. The atoms then move, by 1.8 amu^½ Å in mass-weighted distance, and give 1.53 eV to phonons, so the emission peaks at 6.12 eV. Of that relaxation, 0.71 eV is the correction for the cell's size, mostly for the ions' polarisation beyond it. The motion and its forces are only those within the cell. By the forces that set off that motion, the phonons' mean energy is 50 meV, and so the Huang–Rhys factor is 30. That makes the band 0.65 eV wide at half its height in the cold, and 0.75 eV at 300 K. The two states' parabolas cross 6.1 eV up, which is the classical barrier to capture without light. Any error in HSE06's gap passes into these energies.", "At a charge of 0 the electron settles deeply on Y, whose empty levels r²SCAN may put far too low, so that charge's energy and levels aren't settled.", "These numbers aren't settled, and are only for information. With the Fermi level at the valence-band top, the formation energy came out at 0.30 eV at a charge of 0. A localised carrier's energy is from an orbital of the distorted cell without it, and moves with its band edge from r²SCAN to HSE06. Counted from the valence-band top, the runs put the level (+1/0) at 7.65 eV.", "F₂ is taken as no richer than at 1000 K and 1 bar, and all else is at 0 K. With the Fermi level less than 7.35 eV above the valence-band top its energy is below zero, so it would form until it had pushed the Fermi level back.", "Where Y has a partly filled d shell, its levels are less sure, since r²SCAN misplaces such a shell. HSE06 often makes so wide a gap too narrow, by a few tenths of an eV or, in the widest, by over 2 eV, so levels may lie further from one edge or both than is given, and one just inside the true gap may be missed. The edges' error also passes into the formation energies of charged states, and of those with a shallow or localised carrier.", "The chemical potentials rest on energies at 0 K in r²SCAN, by our DFT code, of the elements, the host and any competing phases, each relaxed within its symmetry and searched for lower magnetic states in small cells. Those phases were picked from lists of known and predicted crystals by earlier calculations and learned potentials' estimates, so one may have been missed. Unmeasured cells that seem to be only the host with a little of the guest weren't counted."], "on HSE06": ["Our DFT code then relaxed the perfect cell and five of the defect's structures in HSE06, on the same lattice. The perfect cell's atoms hardly moved. The valence-band top is the perfect cell's highest level, moved by HSE06's step from its k-point to the true top, and the gap of 9.4 eV is HSE06's by our DFT code.", "At each structure's end our DFT code searched for a lower electronic state, with the net spin free. The atoms were held in that search, so it can miss a state that is lower only once they have moved. For the states that count it found none more than 0.03 eV lower.", "Last, this hybrid relaxed the defect straight from each supplied structure. At −1 that gave the state that counts, whose gain on relaxing is from there.", "With r²SCAN, VASP also relaxed the states that are stable or nearly so in a larger supercell, of 117 atoms whose images lie 12.8 Å apart, and corrected them likewise. That changed their energies by +0.05 eV at +1, −0.01 eV at 0 and +0.03 eV at −1. HSE06 wasn't run in that cell, and its energies at those charges are given the same changes. Any other charge takes the change of the nearest one that was repeated without a trapped carrier. Where its own electron is spread and not trapped, that state takes the change of the one without it.", "As the Fermi level rises through the gap, the defect's charge goes from +1 to −1. (+1/−1) lies 8.79 eV above the valence-band top and 0.66 eV below the conduction-band bottom. It takes more than one electron at once, but there the charge 0 lies 0.06 eV higher, so near that a negative U isn't shown.", "Counting from the valence-band top, the study from r²SCAN's energies, in the same gap, has (+1/0) at 7.65 eV. That study's energy at a charge of 0 isn't plain r²SCAN's, whose self-interaction tends to spread a carrier. The trapped electron's energy is taken from its orbital, as calculated in the same structure without that carrier. Not all of that study's levels are settled.", "At a charge of +1, it has 8 F at 2.27 Å, where Ca had 8 F at 2.35 Å. At a charge of −1, it has 8 F at 2.30 to 2.65 Å, where Ca had 8 F at 2.35 Å, and lies 0.3 Å off the site, and one F atom has moved 2.1 Å off its site.", "The defect's own relaxation in HSE06 gained 0.00 eV at +1, 0.00 eV at 0 and 0.05 eV at −1. With self-interaction taken out, the study in r²SCAN traps an electron 1.80 eV from the conduction-band bottom, at a charge of 0. Methods can differ by half an eV or more on such a carrier, even on one structure.", "The following capture's numbers are only for information, and aren't settled, since one of its two states isn't counted as stable. At a charge of −1 the defect can capture a hole from the valence-band top, which frees 8.72 eV. Of that relaxation, 0.61 eV is the correction for the cell's size, mostly for the ions' polarisation beyond it. The motion and its forces are only those within the cell. An atom moves by 1.5 Å or more, even to the nearest copy of the final structure. Any error in HSE06's gap passes into these energies. So this capture's relaxation may include a step from one well to another, which one pair of parabolas doesn't describe, and no phonon energy, Huang–Rhys factor, barrier or width is given. This capture is at the level (0/−1), 8.72 eV above the valence-band top and 0.72 eV below the conduction-band bottom. That isn't among the levels above, since the state at a charge of 0 misses being stable by 0.06 eV where it comes nearest. In that state, with one unpaired electron and 41% of the atoms' spin on one Y, it has 8 F at 2.30 to 2.39 Å, where Ca had 8 F at 2.35 Å.", "No starting structure in the search itself put a second electron into the first one's distortion, so a state with two may lie lower than any here, which would deepen its level or add one.", "HSE06 often makes so wide a gap too narrow, by a few tenths of an eV or, in the widest, by over 2 eV, so levels may lie further from one edge or both than is given, and one just inside the true gap may be missed.", "This Y has its usual valence at a charge of +1, so at −1 the last electrons may be trapped on the host's atoms beside it."], "on DD-RSH-CAM": ["Our DFT code then relaxed the perfect cell and five of the defect's structures in DD-RSH-CAM, on the same lattice. The perfect cell's atoms hardly moved. The valence-band top is the perfect cell's highest level, moved by DD-RSH-CAM's step from its k-point to the true top, and the gap of 13.3 eV is DD-RSH-CAM's by our DFT code. DD-RSH-CAM's share of exact exchange falls from 100% at short range to 46% at long range, which is the inverse of the crystal's electronic permittivity, and is half way between at 0.3 Å.", "At each structure's end our DFT code searched for a lower electronic state, with the net spin free. The atoms were held in that search, so it can miss a state that is lower only once they have moved. For the states that count it found none more than 0.03 eV lower.", "Last, this hybrid relaxed the defect straight from each supplied structure. At −1 that gave the state that counts, whose gain on relaxing is from there.", "With r²SCAN, VASP also relaxed the states that are stable or nearly so in a larger supercell, of 117 atoms whose images lie 12.8 Å apart, and corrected them likewise. That changed their energies by +0.05 eV at +1, −0.01 eV at 0 and +0.03 eV at −1. DD-RSH-CAM wasn't run in that cell, and its energies at those charges are given the same changes. Any other charge takes the change of the nearest one that was repeated without a trapped carrier. Where its own electron is spread and not trapped, that state takes the change of the one without it.", "As the Fermi level rises through the gap, the defect's charge goes from +1 to −1. (+1/−1) lies 11.72 eV above the valence-band top and 1.62 eV below the conduction-band bottom. It takes more than one electron at once (negative U), and there the charge 0 lies 0.14 eV higher.", "Counting from the valence-band top, the study from r²SCAN's energies, in HSE06's gap of 9.4 eV, has (+1/0) at 7.65 eV. That puts (+1/0) 1.80 eV below HSE06's conduction-band bottom. That study's energy at a charge of 0 isn't plain r²SCAN's, whose self-interaction tends to spread a carrier. The trapped electron's energy is taken from its orbital, as calculated in the same structure without that carrier. Not all of that study's levels are settled.", "At a charge of +1, it has 8 F at 2.25 Å, where Ca had 8 F at 2.35 Å. At a charge of −1, it has 8 F at 2.30 to 2.63 Å, where Ca had 8 F at 2.35 Å, and lies 0.3 Å off the site, and one F atom has moved 2.1 Å off its site.", "The defect's own relaxation in DD-RSH-CAM gained 0.01 eV at +1, 0.01 eV at 0 and 0.06 eV at −1. With self-interaction taken out, the study in r²SCAN traps an electron 1.80 eV from the conduction-band bottom, at a charge of 0. Methods can differ by half an eV or more on such a carrier, even on one structure.", "The following capture's numbers are only for information, and aren't settled, since one of its two states isn't counted as stable. At a charge of −1 the defect can capture a hole from the valence-band top, which frees 11.58 eV. The atoms then rearrange, by 9.9 amu^½ Å in mass-weighted distance, and give 1.66 eV to phonons, so the emission peaks at 9.92 eV. Of that relaxation, 0.63 eV is the correction for the cell's size, mostly for the ions' polarisation beyond it. The motion and its forces are only those within the cell. An atom moves by 1.5 Å or more, even to the nearest copy of the final structure. Any error in DD-RSH-CAM's gap passes into these energies. So this capture's relaxation may include a step from one well to another, which one pair of parabolas doesn't describe, and no phonon energy, Huang–Rhys factor, barrier or width is given. This capture is at the level (0/−1), 11.58 eV above the valence-band top and 1.76 eV below the conduction-band bottom. That isn't among the levels above, since the state at a charge of 0 misses being stable by 0.14 eV where it comes nearest. In that state, with one unpaired electron and 42% of the atoms' spin on one Y, it has 8 F at 2.29 to 2.39 Å, where Ca had 8 F at 2.35 Å.", "No starting structure in the search itself put a second electron into the first one's distortion, so a state with two may lie lower than any here, which would deepen its level or add one.", "In our tests on seven alkali halides, DD-RSH-CAM's gap was within 0.45 eV of the measured one in five, and 0.8 and 1.3 eV too wide in the two fluorides. So this gap may be too wide, and levels may lie nearer one edge or both than is given.", "This Y has its usual valence at a charge of +1, so at −1 the last electrons may be trapped on the host's atoms beside it."]}, "run_times": ["HSE06 single point, with a search for lower states, in our DFT code, 2 runs (60 atoms): 194 to 543 s each on 8 vCPUs (AMD EPYC, Intel Xeon).", "HSE06 relaxation, with a search for lower states, in our DFT code, 6 runs (60 atoms): 82 to 1,252 s each on 8 vCPUs (AMD EPYC, Intel Xeon).", "HSE06 band edges of the host in our DFT code (3 atoms): 7 s on 16 vCPUs (AMD EPYC).", "DD-RSH-CAM single point, with a search for lower states, in our DFT code, 2 runs (60 atoms): 270 to 950 s each on 8 vCPUs (AMD EPYC, Intel Xeon).", "DD-RSH-CAM relaxation, with a search for lower states, in our DFT code, 6 runs (60 atoms): 139 to 2,246 s each on 8 vCPUs (AMD EPYC, Intel Xeon).", "DD-RSH-CAM band edges of the host in our DFT code (3 atoms): 8 s on 16 vCPUs (AMD EPYC).", "HSE06 single point of a reference in our DFT code, 2 runs (1 to 2 atoms): 13 to 32 s each on 8 vCPUs (AMD EPYC).", "r²SCAN single point, with a search for lower states, in our DFT code, 3 runs (60 atoms): 30 to 74 s each on 8 vCPUs (AMD EPYC, Intel Xeon).", "r²SCAN single point of a reference in our DFT code, 2 runs (1 to 2 atoms): 3 to 7 s each on 8 vCPUs (AMD EPYC)."]}